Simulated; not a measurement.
{"formula": "Co(IO3)2·4H2O", "space_group": "P2_1/c", "property": "electric field gradients and quadrupole couplings", "method": {"name": "r²SCAN+rVV10", "program": "dft", "known_error": "In our tests on 74 crystals, none a known magnet or with a U, 83 quadrupole couplings lay typically 10% from the measured ones, but small ones can be far off, and in four salts with nearly degenerate d orbitals Fe's Mössbauer splittings were mostly 1.6 to 3 times too large."}, "notes": ["The gradients are for atoms at rest. Vzz is the tensor's principal value of largest size. A coupling is the size of eQVzz/h, for the isotope's tabulated quadrupole moment Q (Stone, IAEA, INDC(NDS)-0833, 2021). A site's number counts its element's sites in the structure's order.", "Spin–orbit coupling is left out, which can move the gradients at and beside I. In our tests it moved some heavy elements' by next to nothing, and Bi's in Bi₂Se₃ by over half.", "The gradients are those of the magnetic state, whose order, uneven filling of the orbitals or slight distortion can give a site a gradient or an asymmetry that the structure's symmetry forbids. Where it makes a site's atoms differ, the largest is given. An NQR line leaves out the hyperfine field of that order, which would split it.", "Our tests had no ²H. Where water or a CH₃, NH₃ or NH₄ group turns, a measured coupling is an average, and can be far smaller.", "The remaining notes are on the crystal's structure and ground state.", "Without a U, the gap in r²SCAN+rVV10 of a compound with moments on an open d shell can be several times too narrow.", "r²SCAN+rVV10 can choose the wrong magnetic order, or give one to a crystal that really has none."], "caution": "Some of these results are doubtful; see the notes after them.", "values": {"sites": {"Co": {"Vzz_1e21_V_per_m2": -10.0, "asymmetry": 0.43, "isotope": "59Co", "quadrupole_coupling_size_MHz": 102, "highest_NQR_line_MHz": 21.4}, "H1": {"Vzz_1e21_V_per_m2": 3.15, "asymmetry": 0.14, "isotope": "2H", "quadrupole_coupling_size_MHz": 0.218, "highest_NQR_line_MHz": 0.171}, "H2": {"Vzz_1e21_V_per_m2": 3.37, "asymmetry": 0.15, "isotope": "2H", "quadrupole_coupling_size_MHz": 0.233, "highest_NQR_line_MHz": 0.183}, "H3": {"Vzz_1e21_V_per_m2": 3.36, "asymmetry": 0.13, "isotope": "2H", "quadrupole_coupling_size_MHz": 0.232, "highest_NQR_line_MHz": 0.182}, "H4": {"Vzz_1e21_V_per_m2": 3.15, "asymmetry": 0.11, "isotope": "2H", "quadrupole_coupling_size_MHz": 0.217, "highest_NQR_line_MHz": 0.169}, "I": {"Vzz_1e21_V_per_m2": -55.2, "asymmetry": 0.1, "Vzz_axis": "at 60° to its shortest bond (to O)", "isotope": "127I", "quadrupole_coupling_size_MHz": 919, "highest_NQR_line_MHz": 275}, "O1": {"Vzz_1e21_V_per_m2": -13.4, "asymmetry": 0.64, "isotope": "17O", "quadrupole_coupling_size_MHz": 8.32, "highest_NQR_line_MHz": 2.34}, "O2": {"Vzz_1e21_V_per_m2": 14.7, "asymmetry": 0.16, "isotope": "17O", "quadrupole_coupling_size_MHz": 9.09, "highest_NQR_line_MHz": 2.71}, "O3": {"Vzz_1e21_V_per_m2": -12.0, "asymmetry": 0.83, "isotope": "17O", "quadrupole_coupling_size_MHz": 7.42, "highest_NQR_line_MHz": 2.02}, "O4": {"Vzz_1e21_V_per_m2": 14.4, "asymmetry": 0.14, "isotope": "17O", "quadrupole_coupling_size_MHz": 8.94, "highest_NQR_line_MHz": 2.67}, "O5": {"Vzz_1e21_V_per_m2": 14.0, "asymmetry": 0.09, "isotope": "17O", "quadrupole_coupling_size_MHz": 8.65, "highest_NQR_line_MHz": 2.59}}}, "structure": {"cell": {"a": 8.325, "b": 6.277, "c": 8.364, "beta": 99.62}, "sites": [["Co", "2a", 0, 0, 0], ["H", "4e", 0.01, 0.1172, 0.3113], ["H", "4e", 0.1598, 0.5101, 0.261], ["H", "4e", 0.2684, 0.613, 0.728], ["H", "4e", 0.2799, 0.7198, 0.5568], ["I", "4e", 0.3399, 0.1854, 0.5339], ["O", "4e", 0.0659, 0.5866, 0.2898], ["O", "4e", 0.1186, 0.2131, 0.4816], ["O", "4e", 0.2412, 0.5937, 0.6099], ["O", "4e", 0.3447, 0.5789, 0.9415], ["O", "4e", 0.3492, 0.1073, 0.744]], "relaxed_in": "r²SCAN+rVV10", "starting_structure": "a measured one from the Crystallography Open Database"}, "ground_state": {"method": "r²SCAN+rVV10", "program": "dft", "energy_above_hull_meV_per_atom": 10, "magnetic_order": "ferromagnetic", "kind_of_order_is_decided_in_this_method": false}, "notes_on_the_results": {"notes": ["Among the atoms of I, Vzz lies along 2 different directions.", "By Löwdin's projections, I's p orbital along the axis of Vzz holds 1.17 electrons, and the two across it 0.85 each on average. These counts move charge from anions to cations, so they compare only between sites with like neighbours, and to about 0.03 electron. In our tests such counts followed large changes of a gradient, but not always those of about 10%.", "Where the asymmetry is near 1, Vzz's sign and axis say little.", "The remaining notes are on the crystal's structure and ground state.", "Its volume ends 6% smaller than in the measured structure from which it began. The calculation leaves out thermal and zero-point expansion.", "Learned potentials relaxed some other structures of this formula and put them higher, and DFT didn't calculate them, so one may still be lower.", "The magnetic order is undecided, since the lowest states are too close to rank with confidence."]}, "run_times": {"this_property": ["r²SCAN+rVV10 single point with electric field gradients (42 atoms, 90 k-points, spin-polarised): 1.9 min on 16 vCPUs (Intel Xeon).", "r²SCAN+rVV10 single point (42 atoms, 90 k-points, spin-polarised): 4.3 min on 16 vCPUs (Intel Xeon).", "Together these used 1.7 vCPU-hours."]}}